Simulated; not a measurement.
{"formula": "Hf2Ni6Al", "space_group": "P-3m1", "property": "relaxed structure and formation energy", "method": {"name": "r²SCAN", "program": "dft", "known_error": "On alloys and other crystals with few anions or none in our tests, it missed measured formation enthalpies by 0.05 eV per atom and volumes by 1.5% on average. Its competing phases and elements may have used any of our builds. Put on one zero, their energies agreed within 0.13 meV per atom in nine of ten, but about one magnetic run in fifty ended in another state."}, "notes": ["A learned potential took the relaxation's first steps, and DFT finished it. No distortion of lower symmetry was looked for, except any that an order of spins or orbitals brings, so the crystal may be unstable against one.", "The values with spin–orbit coupling rest on a further run, with no atom moved. All the others leave it out.", "The hull is built from a list of measured and predicted phases of these elements, in the same method. Most of those were relaxed by a learned potential and then loosely by DFT, which in a few left the potential's cell as it was.", "In our tests the cohesive energies of 22 transition metals missed by 0.4 eV per atom on average, and a compound carries its elements' errors in proportion.", "The states at the Fermi level are averaged over about 0.1 eV.", "The formation energy is relative to hcp Hf, ferromagnetic fcc Ni and fcc Al.", "Our list of phases has no other structure of this formula, so none was compared."], "values": {"formation_energy_eV_per_atom": -0.46, "energy_above_hull_meV_per_atom": 94, "cohesive_energy_eV_per_atom": 5.38, "band_gap_eV": 0.0, "states_at_fermi_level_per_eV_per_atom": 0.43, "unenhanced_sommerfeld_coefficient_mJ_per_K2_per_mol_of_atoms": 1.01, "density_g_per_cm3": 10.39, "volume_Å3_per_atom": 13.08, "magnetic_order": "none", "formation_energy_with_spin_orbit_eV_per_atom": -0.462, "band_gap_with_spin_orbit_eV": 0.0, "states_at_fermi_level_with_spin_orbit_per_eV_per_atom": 0.43, "dimensions_of_bonding": 3, "is_polar": false, "nearest_neighbours_Å": {"Ni–Al": 2.33, "Hf–Ni": 2.67}, "neighbours": {"Hf": "12 Ni (6 at 2.67, 3 at 2.96 and 3 at 3.08 Å), 3 Al at 3.02 Å and 3 Hf at 3.37 Å", "Ni": "1 Al at 2.33 Å, 6 Ni (2 at 2.38, 2 at 2.40 and 2 at 2.64 Å) and 4 Hf (2 at 2.67, 1 at 2.96 and 1 at 3.08 Å)", "Al": "6 Ni at 2.33 Å and 6 Hf at 3.02 Å [icosahedron]"}, "lowest_mixture_of_other_formulas": [{"formula": "HfNi3", "space_group": "P6_3/mmc", "share_of_atoms": 0.667, "formation_energy_eV_per_atom": -0.501}, {"formula": "Ni2HfAl", "space_group": "P6_3/mmc", "share_of_atoms": 0.222, "formation_energy_eV_per_atom": -0.653, "structure_is_from": "Alexandria"}, {"formula": "NiAl", "space_group": "Pm-3m", "share_of_atoms": 0.111, "formation_energy_eV_per_atom": -0.676, "structure_is_from": "the Materials Project"}], "energy_above_that_mixture_meV_per_atom": 94}, "structure": {"cell": {"a": 5.023, "c": 5.386}, "sites": [["Hf", "2d", "1/3", "2/3", 0.1596], ["Ni", "6i", 0.1754, 0.8246, 0.6724], ["Al", "1a", 0, 0, 0]], "relaxed_in": "r²SCAN", "before_relaxation": {"source": "a calculated one from the Alexandria database", "space_group": "P-3m1", "cell": {"a": 5.074, "c": 5.424}, "sites": [["Hf", "2d", "1/3", "2/3", 0.1605], ["Ni", "6i", 0.1754, 0.8246, 0.6739], ["Al", "1a", 0, 0, 0]]}}, "notes_on_the_results": {"notes": ["No lower state came from starting with parallel spins."]}, "run_times": {"relaxation_and_ground_state": ["The learned potential PET-OMat, first guess at the structure, which DFT may not use (9 atoms): 7 s on 4 vCPUs (AMD EPYC).", "r²SCAN single point, 5 runs (9 atoms): from 5 s (336 k-points, light settings) to 23 s (336 k-points, spin-polarised, light settings) on 4 vCPUs, summing to 71 s.", "r²SCAN relaxation (9 atoms, 448 k-points, 5 steps): 7 s on 16 vCPUs (Intel Xeon).", "r²SCAN single point with band energies (9 atoms, 486 k-points, bands at 195 k-points): 19 s on 16 vCPUs (Intel Xeon).", "r²SCAN single point with density of states (9 atoms, 180 k-points, 1,440-point k-mesh for the density of states): 10 s on 4 vCPUs (AMD EPYC).", "r²SCAN+SOC single point with density of states (9 atoms, 180 k-points, 1,440-point k-mesh for the density of states): 26 s on 16 vCPUs (Intel Xeon).", "Together these used 20 vCPU-minutes."]}}